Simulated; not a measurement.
{"formula": "Na4CeIn3S8", "space_group": "R-3m", "property": "magnetic ground state among collinear orders", "method": {"name": "r²SCAN", "program": "dft", "known_error": "On compounds of Ce, Yb and the actinides in our tests, it told rightly whether a magnet has a net moment or is an antiferromagnet in 29 of 41, and gave moments to 30 of 43 that have no magnetic order. Its competing phases and elements may have used any of our builds. Put on one zero, their energies agreed within 0.13 meV per atom in nine of ten, but about one magnetic run in fifty ended in another state."}, "notes": ["The moments are spins alone, and a site's is that within a sphere whose radius is about 0.4 of its atom's shortest bond.", "The polarisation is averaged over about 0.1 eV.", "r²SCAN leaves the 4f electron of trivalent Ce at the Fermi level, which can make an insulator a metal. A partly filled 4f shell has several states in r²SCAN, and a calculation can end in one that is up to 0.1 eV per atom above the lowest.", "r²SCAN can give a metal moments that are too large, or that the real one lacks, and can choose the wrong order.", "The moment on Ce is the spin alone, without the orbital moment, which opposes the spin and is usually larger."], "caution": "Some of these results are doubtful; see the notes after them.", "structure": {"cell": {"a": 7.793, "c": 20.055}, "sites": [["Na", "3a", 0, 0, 0], ["Na", "9e", 0.5, 0, 0], ["Ce", "3b", 0, 0, 0.5], ["In", "9d", 0.5, 0, 0.5], ["S", "6c", 0, 0, 0.2382], ["S", "18h", 0.1588, 0.8412, 0.0902]], "relaxed_in": "r²SCAN", "starting_structure": "a calculated one from the Alexandria database"}, "values": {"magnetic_order": "ferromagnetic", "kind_of_order_is_decided_in_this_method": false, "net_moment_μB_per_formula_unit": 0.98, "magnetisation_T": 0.032, "site_moments_μB": {"Ce": 0.97}, "list_of_orders": [{"order": "spins opposed in 2/3 of the Ce–Ce pairs at 7.79 Å and 2/3 at 8.06 Å", "energy_meV_per_magnetic_atom": -0.1}, {"order": "spins opposed in 2/3 of the Ce–Ce pairs at 7.79 Å and 1/3 at 8.06 Å", "energy_meV_per_magnetic_atom": -0.1}, {"order": "spins opposed in none of the Ce–Ce pairs at 7.79 Å and all at 8.06 Å", "energy_meV_per_magnetic_atom": 0.0}, {"order": "parallel spins", "energy_meV_per_magnetic_atom": 0}]}, "ground_state": {"method": "r²SCAN", "program": "dft", "energy_above_hull_meV_per_atom": 34}, "notes_on_the_results": {"notes": ["By their coarse meshes of k-points, the list's energies can be several meV off.", "The magnetic order is undecided, since the lowest states are too close to rank with confidence. One of them has opposed spins and no net moment, and the values are for another. The spins lie 7.8 Å or more apart and hardly couple, so they would be paramagnetic at all but the lowest temperatures.", "This is the lowest state found from seven collinear starts. The list's distances and energies, per Ce, are from rougher runs with fewer k-points, on the structure relaxed from parallel spins. With the full k-points, and relaxed only where that promised a gain, the best other state lies within 0.1 meV per Ce of it. The list leaves out the state without moments, which lies at +546.", "The ground state's Fermi level lies about 0.1 eV above a gap of about 2.0 eV, with 1 electron between them for every 16 atoms. It isn't a half-metal: the minority spin has a gap of 2.09 eV, but the Fermi level lies 0.11 eV above it."]}}